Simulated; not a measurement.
{"formula": "Al2(SeO4)3", "space_group": "Pbcn", "property": "electric field gradients and quadrupole couplings", "method": {"name": "r²SCAN", "program": "dft", "known_error": "In our tests on 74 crystals, 83 quadrupole couplings of various elements lay typically 10% from the measured ones, and within 25% four times in five, though small ones can be far off."}, "notes": ["The gradients are for atoms at rest. Vzz is the tensor's principal value of largest size. A coupling is the size of eQVzz/h, for the isotope's tabulated quadrupole moment Q (Stone, IAEA, INDC(NDS)-0833, 2021). A site's number counts its element's sites in the structure's order.", "The remaining notes are on the crystal's structure and ground state.", "The gap in r²SCAN is typically 20 to 30% too narrow, by our tests."], "caution": "The crystal's structure or ground state is in some doubt; see the notes after the results.", "values": {"sites": {"Al": {"Vzz_1e21_V_per_m2": -0.65, "asymmetry": 0.73, "Vzz_axis": "towards a neighbouring O", "isotope": "27Al", "quadrupole_coupling_size_MHz": 2.32, "highest_NQR_line_MHz": 0.641}, "Se1": {"Vzz_1e21_V_per_m2": 3.12, "asymmetry": 0.04}, "Se2": {"Vzz_1e21_V_per_m2": 4.01, "asymmetry": 0.64}, "O1": {"Vzz_1e21_V_per_m2": 18.5, "asymmetry": 0.05, "isotope": "17O", "quadrupole_coupling_size_MHz": 11.5, "highest_NQR_line_MHz": 3.44}, "O2": {"Vzz_1e21_V_per_m2": 18.5, "asymmetry": 0.02, "isotope": "17O", "quadrupole_coupling_size_MHz": 11.5, "highest_NQR_line_MHz": 3.44}, "O3": {"Vzz_1e21_V_per_m2": 17.9, "asymmetry": 0.18, "isotope": "17O", "quadrupole_coupling_size_MHz": 11.1, "highest_NQR_line_MHz": 3.31}, "O4": {"Vzz_1e21_V_per_m2": 18.2, "asymmetry": 0.14, "isotope": "17O", "quadrupole_coupling_size_MHz": 11.2, "highest_NQR_line_MHz": 3.36}, "O5": {"Vzz_1e21_V_per_m2": 18.4, "asymmetry": 0.2, "isotope": "17O", "quadrupole_coupling_size_MHz": 11.4, "highest_NQR_line_MHz": 3.4}, "O6": {"Vzz_1e21_V_per_m2": 18.2, "asymmetry": 0.14, "isotope": "17O", "quadrupole_coupling_size_MHz": 11.3, "highest_NQR_line_MHz": 3.37}}}, "structure": {"cell": {"a": 11.736, "b": 8.598, "c": 8.584}, "sites": [["Al", "8d", 0.1211, 0.2497, 0.0403], ["Se", "4c", 0, 0.5197, 0.25], ["Se", "8d", 0.1482, 0.0911, 0.377], ["O", "8d", 0.0201, 0.1532, 0.4125], ["O", "8d", 0.0476, 0.3732, 0.8907], ["O", "8d", 0.1056, 0.411, 0.1902], ["O", "8d", 0.1512, 0.0989, 0.8878], ["O", "8d", 0.1899, 0.1297, 0.199], ["O", "8d", 0.2319, 0.1694, 0.5063]], "relaxed_in": "r²SCAN", "starting_structure": "a calculated one from the Materials Project"}, "ground_state": {"method": "r²SCAN", "program": "dft", "energy_above_hull_meV_per_atom": 21, "magnetic_order": "none"}, "notes_on_the_results": {"notes": ["By Löwdin's projections, Al's p orbital along the axis of Vzz holds 0.41 electrons, and the two across it 0.41 each on average. These counts move charge from anions to cations, so they compare only between sites with like neighbours, and to about 0.03 electron. In our tests an imbalance of under 0.2 electron followed the gradient poorly.", "The remaining notes are on the crystal's structure and ground state.", "The crystal lies 21 meV per atom above another structure of this formula, one from the Materials Project in space group R-3."]}, "run_times": {"this_property": ["r²SCAN single point with electric field gradients (68 atoms, 54 k-points): 38 s on 16 vCPUs (Intel Xeon).", "r²SCAN single point (68 atoms, 54 k-points): 54 s on 16 vCPUs (Intel Xeon).", "Together these used 25 vCPU-minutes."]}}